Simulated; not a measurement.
{"formula": "NiMn2O8", "space_group": "P-3", "property": "band gap", "method": {"name": "HSE06, without phonons or spin–orbit coupling", "program": "dft", "known_error": "In our tests on 44 magnetic insulators of 3d metals, HSE06 missed the measured gap, mostly an edge of absorption, by 0.7 eV on average, and was usually too wide."}, "notes": ["The least direct gap is taken within one spin.", "HSE06's band edges were sought on its k-mesh, at points where the ground state's bands lie at or near their edges, and where its own levels pointed to a narrower gap. So a place that symmetry doesn't fix is usually taken from those bands, and is only rough.", "Coordinates of k are in the reciprocal axes of the conventional cell.", "The remaining notes are on the crystal's structure and ground state.", "r²SCAN+U+rVV10 can choose the wrong magnetic order, or give one to a crystal that really has none."], "caution": "The crystal's structure or ground state is in some doubt; see the notes after the results.", "structure": {"cell": {"a": 4.933, "c": 6.793}, "sites": [["Ni", "1a", 0, 0, 0], ["Mn", "2d", "1/3", "2/3", 0.2518], ["O", "2d", "1/3", "2/3", 0.482], ["O", "6g", 0.0417, 0.3446, 0.1724]], "relaxed_in": "r²SCAN+U+rVV10 (U = 2.4 eV on Ni and 1.7 eV on Mn)", "starting_structure": "a guess, made by putting other elements into another crystal's structure, and relaxing or resizing it with learned potentials"}, "values": {"band_gap_eV": 2.23, "gap_type": "indirect", "valence_top_at": "L", "conduction_bottom_at": "near k = (0.33, 0.33, 0.09)", "least_direct_gap_eV": 2.41, "least_direct_gap_at": "near k = (0.12, 0.44, 0.05)", "sizes_of_the_largest_moments_within_atomic_spheres_μB": {"Ni": 1.65}}, "ground_state": {"method": "r²SCAN+U+rVV10", "program": "dft", "energy_above_hull_meV_per_atom": 381, "band_gap_eV": 1.36, "magnetic_order": "ferromagnetic", "kind_of_order_is_decided_in_this_method": false}, "notes_on_the_results": {"notes": ["Both edges belong to the majority spin.", "The remaining notes are on the crystal's structure and ground state.", "The magnetic order is undecided, since the lowest states are too close to rank with confidence.", "The gap depends on the order: in r²SCAN+U+rVV10 and on the same k-points, another state, with opposed spins and no net moment, has a gap that is 0.10 eV wider."]}, "run_times": {"this_property": ["HSE06 single point with band energies (11 atoms, 48 k-points, bands at 5 k-points, spin-polarised): 30 s on 16 vCPUs (AMD EPYC)."]}}